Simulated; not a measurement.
{"formula": "Ca2CoIr3", "space_group": "R-3m", "property": "magnetocrystalline anisotropy and orbital moments", "method": {"name": "r²SCAN with spin–orbit coupling, in the projected form, by second variation, summed by tetrahedra", "program": "dft", "known_error": "On 20 ferromagnetic metals in our tests, given their measured structures and orders, it had the measured easy direction for 16 and the anisotropy constant within a factor of two for 10, but another order can reverse its sign. r²SCAN has no unique form for spins that can tilt. On 60 random magnets with small cells, in the DFT code but with smearing, older PAW data and coarser k-meshes, the spin–orbit part in its multicollinear form, which we trust less, differed from the projected form's by a median of 21%, and had the other sign for 6. In the projected form, second variation came within 10% of self-consistent runs for 56 of the 58 of those that had both."}, "notes": ["With so heavy an element, second variation can be a third off a self-consistent result.", "The anisotropy is for 0 K, and includes the dipolar energy. We haven't tested the orbital moments against measurements.", "The remaining notes are on the crystal's structure and ground state.", "r²SCAN puts the magnetic metals Cr, Fe and Co too low in energy beside many of their compounds, so one that has been made can seem unstable, most of all where that element is among its competing phases.", "r²SCAN can give a metal moments that are too large, or that the real one lacks, and can choose the wrong order."], "structure": {"cell": {"a": 5.343, "c": 12.512}, "sites": [["Ca", "6c", 0, 0, 0.3757], ["Co", "3a", 0, 0, 0], ["Ir", "9d", 0.5, 0, 0.5]], "relaxed_in": "r²SCAN", "starting_structure": "a calculated one from the Alexandria database"}, "values": {"anisotropy_constant_MJ_per_m3": -6.11, "anisotropy_energy_meV_per_magnetic_atom": -3.9, "easy_plane_at_right_angles_to": "c", "direction_is_clear_of_the_k_point_error": true, "spin_magnetisation_T": 0.2, "orbital_moments_μB": {"spins along c": {"Co": 0.13, "Ir": 0.02}, "spins along a": {"Co": 0.085, "Ir": 0.035}}}, "ground_state": {"method": "r²SCAN", "program": "dft", "energy_above_hull_meV_per_atom": 23, "magnetic_order": "ferromagnetic"}, "notes_on_the_results": {"notes": ["Spin–orbit coupling is added to the collinear state by second variation. In r²SCAN the spin moments within atomic spheres are Ca −0.04, Co 1.60, Ir 0.13 μB.", "The spins lie in the plane at right angles to c. Along c they cost 3.93 meV per magnetic atom more, so K = −6.11 MJ/m³, to within about 0.35 from the k-points and how they are summed.", "In meV per magnetic atom, the energy along a less that along c is made of −3.56 from spin–orbit coupling in second variation with smearing, −0.37 from removing the smearing and +0.00 from the dipolar fields between the atoms (without a sample's shape). Half the change in each element's spin–orbit energy is Ca +0.02, Co −0.12, Ir −2.10. That splits what two elements cause together equally between them, and would add up to the first part if second order were exact. Here the shares add up to −2.19, which is far from it, so they are at best a rough guide to which element causes the anisotropy.", "Orbital moments are means over a site's atoms, projected on orthogonalised (Löwdin) atomic orbitals, in second variation, and positive where parallel to the atom's spin.", "The anisotropy field 2|K|/M would be 78.1 T, but no field, magnetic hardness or energy product is given as a value where μ₀M is under 0.2 T.", "The dipolar part is summed over the spin density of the run without spin–orbit coupling. It leaves out each atom's field on itself, taking an atom to be all the points that lie nearest to it.", "In its projected form, r²SCAN sees the spin density only along the direction that is being tested, so a tilt of the spins away from that direction has no exchange field.", "The finest k-mesh has 2,744 points. The directions' energies are summed on it by tetrahedra, which have no smearing but converge more slowly with the k-mesh. The density, the spin and orbital moments and the elements' shares have a Gaussian smearing of 0.1 eV. The PAW data and the cutoff, of 627 eV, are the defaults of the DFT code."]}, "run_times": {"this_property": ["r²SCAN single point (6 atoms, 7×7×7 k-mesh, spin-polarised): 18 s on 4 vCPUs (Intel Xeon).", "NumPy and SciPy, dipolar sum over the spin density: 3 s on 4 vCPUs (Intel Xeon).", "r²SCAN single point with force-theorem magnetic anisotropy, continued from the converged state (6 atoms, 7×7×7 k-mesh, 14×14×14 k-mesh for the non-self-consistent bands, spin-polarised): 2.4 min on 4 vCPUs (Intel Xeon).", "Together these used 11 vCPU-minutes."]}}